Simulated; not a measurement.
{"formula": "Pb6Se5", "space_group": "C2/m", "property": "phonon spectrum", "method": {"name": "harmonic phonons by finite displacements in r²SCAN+rVV10", "program": "Our DFT code for the forces and phonopy 4.13 for the dynamical matrices, with our own scripts for the force constants, their interpolation and the sums", "known_error": "In our tests of r²SCAN, 11 of 136 crystals with a measured structure had an imaginary mode, and in 7 crystals whose lowest mode was at 20i to 73i cm⁻¹, VASP's lay within 9 cm⁻¹ of it. Those tests had phonopy's usual interpolation, and not this one, which hasn't been tested against measurement. It's least sure for the softest sound waves, which it can make too stiff or too soft, above all in layers, chains or molecules."}, "notes": ["The force constants are from frozen waves at 6 distinct wavevectors, on a superlattice that is at least 14 Å across. The softest waves were calculated again with more k-points.", "The electrons are smeared by 0.15 eV, which weakens any anomaly that comes from the Fermi surface.", "The zone's boundary is listed only where a wave doubles the cell.", "In a metal an imaginary mode can depend on the functional: in our test on a compound without moments, one of about 70i cm⁻¹ in r²SCAN was a real 75 in PBEsol.", "The k-points can move a metal's low modes far: in our tests a denser mesh raised one by half in one metal, and made a large imaginary one real in another.", "A negative frequency is an imaginary one.", "Wavevectors q are in the reciprocal axes of the conventional cell. After ≡ comes the shortest equivalent one.", "The vibrations are calculated without spin–orbit coupling, which can shift them with such heavy atoms."], "caution": "Some of these results are doubtful; see the notes after them.", "values": {"has_imaginary_modes": true, "most_imaginary_frequency_cm-1": -17, "most_imaginary_at": "q = (1, 0, 0) ≡ (0, 1, 0)", "highest_frequency_cm-1": 156, "optical_frequencies_at_gamma_cm-1": [-11, 23, 29, 35, 40, 44, 49, 52, 55, 56, 56, 63, 65, 66, 68, 75, 77, 83, 84, 90, 99, 100, 106, 112, 116, 132, 134, 134, 146, 147], "frequencies_at_zone_boundary_cm-1": {"q = (1, 0, 0) ≡ (0, 1, 0)": [-17, 16, 23, 26, 27, 30, 40, 40, 43, 45, 48, 54, 54, 56, 64, 68, 70, 70, 76, 77, 84, 86, 92, 92, 100, 108, 113, 116, 133, 137, 142, 144, 149], "q = (1/2, 1/2, 1/2)": [15, 23, 26, 31, 32, 34, 36, 39, 42, 42, 48, 52, 56, 57, 65, 66, 69, 74, 79, 80, 82, 85, 86, 89, 102, 108, 117, 122, 130, 134, 138, 148, 148], "q = (0, 0, 1/2)": [16, 27, 28, 31, 40, 42, 43, 44, 46, 47, 48, 50, 51, 66, 68, 68, 75, 78, 82, 83, 86, 90, 92, 104, 110, 118, 118, 124, 130, 134, 137, 139, 153], "q = (1, 0, 1/2) ≡ (0, 1, 1/2)": [19, 26, 29, 31, 32, 41, 42, 43, 46, 48, 49, 49, 54, 64, 68, 69, 70, 78, 79, 87, 88, 89, 90, 106, 116, 120, 122, 124, 128, 129, 135, 136, 150], "q = (1/2, 1/2, 0)": [25, 26, 26, 28, 34, 42, 44, 45, 46, 46, 49, 50, 53, 63, 65, 71, 75, 76, 78, 84, 89, 90, 95, 104, 114, 116, 122, 123, 131, 131, 134, 140, 150]}, "dispersion_cm-1": {"(ζ, 0, 0)": {"ζ = 0": [-11, 0, 0, 0, 23, 29, 35, 40, 44, 49, 52, 55, 56, 56, 63, 65, 67, 68, 75, 77, 83, 84, 90, 99, 100, 106, 112, 116, 132, 134, 134, 146, 147], "ζ = 1/2*": [25, 26, 28, 30, 35, 39, 42, 45, 46, 47, 47, 51, 51, 67, 72, 72, 77, 79, 87, 87, 89, 90, 94, 101, 109, 111, 119, 123, 128, 129, 133, 140, 151], "ζ = 1": [-17, 16, 23, 26, 27, 30, 40, 40, 43, 45, 48, 54, 54, 56, 64, 68, 70, 70, 76, 77, 84, 86, 92, 92, 100, 108, 113, 116, 133, 137, 142, 144, 149]}, "(0, ζ, 0)": {"ζ = 0": [-11, 0, 0, 0, 23, 29, 35, 40, 44, 49, 52, 55, 56, 56, 63, 65, 67, 68, 75, 77, 83, 84, 90, 99, 100, 106, 112, 116, 132, 134, 134, 146, 147], "ζ = 1/2*": [-4, 10, 23, 26, 32, 36, 36, 38, 42, 43, 48, 51, 56, 56, 62, 64, 74, 77, 78, 80, 89, 89, 92, 95, 97, 103, 109, 117, 126, 130, 144, 146, 148], "ζ = 1": [-17, 16, 23, 26, 27, 30, 40, 40, 43, 45, 48, 54, 54, 56, 64, 68, 70, 70, 76, 77, 84, 86, 92, 92, 100, 108, 113, 116, 133, 137, 142, 144, 149]}, "(0, 0, ζ)": {"ζ = 0": [-11, 0, 0, 0, 23, 29, 35, 40, 44, 49, 52, 55, 56, 56, 63, 65, 67, 68, 75, 77, 83, 84, 90, 99, 100, 106, 112, 116, 132, 134, 134, 146, 147], "ζ = 1/4*": [19, 20, 28, 29, 30, 34, 38, 40, 45, 48, 49, 53, 53, 61, 69, 71, 76, 78, 79, 81, 84, 91, 92, 98, 106, 107, 113, 115, 126, 133, 138, 142, 151], "ζ = 1/2": [16, 27, 28, 31, 40, 42, 43, 44, 46, 47, 48, 50, 51, 66, 68, 68, 75, 78, 82, 83, 86, 90, 92, 104, 110, 118, 118, 124, 130, 134, 137, 139, 153]}}, "density_of_states": {"bin_width_cm-1": 10, "percent_of_modes": [0, 2, 9, 10, 11, 8, 5, 8, 11, 7, 6, 5, 5, 5, 5, 2], "percent_imaginary": 0.1}, "mean_frequency_cm-1": null, "zero_point_energy_meV_per_atom": null, "vibrational_entropy_J_per_K_mol_atoms": null, "isochoric_heat_capacity_J_per_K_mol_atoms": null}, "structure": {"cell": {"a": 7.348, "b": 12.75, "c": 7.431, "beta": 109.3}, "sites": [["Pb", "4i", 0.2624, 0, 0.7514], ["Pb", "8j", 0.2341, 0.3424, 0.736], ["Se", "2a", 0, 0, 0], ["Se", "4g", 0, 0.3239, 0], ["Se", "4h", 0, 0.1653, 0.5]], "relaxed_in": "r²SCAN+rVV10", "starting_structure": "a calculated one from the Alexandria database"}, "ground_state": {"method": "r²SCAN+rVV10", "program": "our DFT code", "energy_above_hull_meV_per_atom": 110, "magnetic_order": "none"}, "notes_on_the_results": {"notes": ["For the interpolation, each force constant is shared among its pair's periodic images, with weights that fall as the seventh power of their distance, and the shares are then adjusted to meet Born and Huang's conditions of rotational invariance and zero stress. That leaves the modes at the superlattice's own wavevectors as they were calculated.", "There are imaginary modes at 2 of the 6 wavevectors that were calculated. The lowest calculated mode is 17i cm⁻¹ at the zone-boundary point q = (1, 0, 0) ≡ (0, 1, 0). It has 91% of its kinetic energy on Pb. So the crystal, as calculated, would probably distort at 0 K, unless zero-point motion prevents it. Heat can make such a structure stable, which harmonic phonons can't show.", "The sums over the modes don't count as values, since they need every mode to be real. With every imaginary mode taken as a real one of the same size, the sums over the zone give a mean frequency of 76 cm⁻¹, a zero-point energy of 14.1 meV per atom, and at 298 K an entropy of 53.9 and a heat capacity of 24.6 J/(K·mol of atoms).", "It's calculated as a metal, without LO–TO splitting, so if the real crystal has a gap, the top of each band of modes may be too low.", "The dispersion's lines are in the reciprocal axes of the conventional cell, and run from Γ up to the wave that doubles the primitive cell. A point with * is interpolated, which is least sure for the lowest branches, and can make a real mode imaginary, or an imaginary one real.", "The remaining notes are on the crystal's structure and ground state.", "Spin–orbit coupling takes the ground state's density of states at the Fermi level from 0.08 to 0.15 per eV per atom."]}, "run_times": {"this_property": ["Our DFT code, r²SCAN+rVV10 single point, 142 runs: from 20 s (11 atoms, 192 k-points) to 3.7 min (22 atoms, 252 k-points) on 16 vCPUs, summing to 2.9 h.", "phonopy, phonon spectrum and thermal properties from given force constants (11 atoms): 2 s on 4 vCPUs (AMD EPYC).", "phonopy, phonon spectrum and thermal properties from given force constants (11 atoms): 2 s on 1 vCPU (Intel Xeon).", "phonopy, phonon density of states from given force constants (11 atoms): 1 s on 1 vCPU (Intel Xeon).", "phonopy, phonon dispersion from given force constants (11 atoms): 1 s on 1 vCPU (Intel Xeon).", "Together these used 46 vCPU-hours."]}}